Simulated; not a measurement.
{"formula": "ZnSeO3", "space_group": "Pnma", "property": "Bader charges", "method": {"name": "r²SCAN, with Bader's analysis of the density", "program": "our DFT code", "known_error": "In our tests on over 100 crystals, our DFT code's and VASP's mean charges of an element differed by 0.01 e in the median, and by about 0.3 e at most, in perchlorates, where our DFT code's match a calculation with all the electrons."}, "notes": ["A Bader charge is not an oxidation state: in a salt it's usually smaller, and in an alloy it also counts how the atoms share the space.", "Our own script averages the atoms' charges, and gives any maximum of the density on a bond between two like atoms of a non-metal or metalloid to those atoms.", "The remaining notes are on the crystal's structure and ground state.", "A real form can lie above another if it is made at high pressure or temperature. DFT can also misrank two forms, as r²SCAN puts rutile above anatase, and hcp Co above bcc.", "The gap in r²SCAN is typically 20 to 30% too narrow, by our tests."], "caution": "The crystal's structure or ground state is in some doubt; see the notes after the results.", "structure": {"cell": {"a": 5.929, "b": 7.661, "c": 5.046}, "sites": [["Zn", "4a", 0, 0, 0], ["Se", "4c", 0.0271, 0.25, 0.484], ["O", "4c", 0.0743, 0.25, 0.8203], ["O", "8d", 0.1878, 0.0777, 0.3679]], "relaxed_in": "r²SCAN", "starting_structure": "a calculated one from the Materials Project"}, "values": {"mean_charges_e": {"Zn": 1.41, "Se": 2.08, "O": -1.16}, "mean_basin_volumes_Å3": {"Zn": 9.2, "Se": 11.9, "O": 12.1}}, "ground_state": {"method": "r²SCAN", "program": "our DFT code", "energy_above_hull_meV_per_atom": 44, "magnetic_order": "none"}, "notes_on_the_results": {"notes": ["The remaining notes are on the crystal's structure and ground state.", "The crystal lies 44 meV per atom above another structure of this formula, a measured one (COD 9017370) in space group Pbca."]}, "run_times": {"this_property": ["Our DFT code, r²SCAN single point with Bader charges (20 atoms, 180 k-points): 19 s on 4 vCPUs (AMD EPYC)."]}}